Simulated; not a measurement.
{"formula": "AlSbO3", "space_group": "R-3", "property": "infrared spectrum", "method": {"name": "r²SCAN+rVV10, from the harmonic vibrations at Γ and the Born charges, with the response to a field in r²SCAN", "program": "dft", "known_error": "In our tests of r²SCAN on 200 measured infrared and Raman lines of 41 crystals, half of the frequencies were within 1.6% and nine in ten within 7%, soft ones worst, but no intensity was compared with a measurement."}, "notes": ["By symmetry, the optical modes are 5Ag + 5Eg, seen in Raman spectra alone; and 4Au + 4Eu, seen in infrared spectra alone.", "Only a few kinds of bond are examined in naming a mode's motion, so it may also stretch others.", "The lines are at their harmonic, transverse frequencies. Stability away from Γ wasn't calculated. Intensities are areas, averaged over directions and for a mole of the formula as it's written. A relative one has the largest as 100, and is null where symmetry forbids the line. Brackets give the direction of the field that is absorbed. Only the main shares of the kinetic energy are given.", "The values leave out spin–orbit coupling.", "The remaining notes are on the crystal's structure and ground state.", "The gap in r²SCAN+rVV10 is typically 20 to 30% too narrow, by our tests."], "caution": "The crystal's structure or ground state is in some doubt; see the notes after the results.", "values": {"infrared_active_lines": 8, "strongest_line_cm-1": 557, "its_intensity_km_per_mol": 1508, "total_intensity_km_per_mol": 3979, "highest_polar_longitudinal_frequency_cm-1": 823, "lines": [{"frequency_cm-1": 149, "symmetry": "Eg", "relative_intensity": null, "raman_active": true, "kinetic_energy": "Sb 93%"}, {"frequency_cm-1": 200, "symmetry": "Ag", "relative_intensity": null, "raman_active": true, "kinetic_energy": "Sb 96%"}, {"frequency_cm-1": 248, "symmetry": "Eu (⊥ c)", "relative_intensity": 5, "raman_active": false, "kinetic_energy": "O 57%, Sb 28%, Al 15%"}, {"frequency_cm-1": 249, "symmetry": "Au (∥ c)", "relative_intensity": 7, "raman_active": false, "kinetic_energy": "O 61%, Sb 29%"}, {"frequency_cm-1": 262, "symmetry": "Eg", "relative_intensity": null, "raman_active": true, "kinetic_energy": "O 96%"}, {"frequency_cm-1": 302, "symmetry": "Ag", "relative_intensity": null, "raman_active": true, "kinetic_energy": "Al 89%"}, {"frequency_cm-1": 390, "symmetry": "Eu (⊥ c)", "relative_intensity": 12, "raman_active": false, "kinetic_energy": "O 54%, Al 41%"}, {"frequency_cm-1": 448, "symmetry": "Ag", "relative_intensity": null, "raman_active": true, "kinetic_energy": "O 100%"}, {"frequency_cm-1": 464, "symmetry": "Eg", "relative_intensity": null, "raman_active": true, "kinetic_energy": "O 90%", "motion": "stretches Al–O"}, {"frequency_cm-1": 511, "symmetry": "Eg", "relative_intensity": null, "raman_active": true, "kinetic_energy": "Al 88%", "motion": "stretches Al–O"}, {"frequency_cm-1": 522, "symmetry": "Au (∥ c)", "relative_intensity": 5, "raman_active": false, "kinetic_energy": "Al 53%, O 40%"}, {"frequency_cm-1": 557, "symmetry": "Eu (⊥ c)", "relative_intensity": 100, "raman_active": false, "kinetic_energy": "O 69%, Al 30%", "motion": "stretches Al–O"}, {"frequency_cm-1": 562, "symmetry": "Ag", "relative_intensity": null, "raman_active": true, "kinetic_energy": "O 89%", "motion": "stretches Al–O"}, {"frequency_cm-1": 589, "symmetry": "Eu (⊥ c)", "relative_intensity": 78, "raman_active": false, "kinetic_energy": "O 95%", "motion": "stretches Sb–O"}, {"frequency_cm-1": 603, "symmetry": "Au (∥ c)", "relative_intensity": 0, "raman_active": false, "kinetic_energy": "O 100%", "motion": "stretches Al–O"}, {"frequency_cm-1": 693, "symmetry": "Au (∥ c)", "relative_intensity": 58, "raman_active": false, "kinetic_energy": "O 75%, Al 23%", "motion": "stretches Al–O and Sb–O"}, {"frequency_cm-1": 715, "symmetry": "Eg", "relative_intensity": null, "raman_active": true, "kinetic_energy": "O 97%", "motion": "stretches Sb–O and Al–O"}, {"frequency_cm-1": 785, "symmetry": "Ag", "relative_intensity": null, "raman_active": true, "kinetic_energy": "O 96%", "motion": "stretches Sb–O"}]}, "structure": {"cell": {"a": 4.869, "c": 20.296}, "sites": [["Al", "6c", 0, 0, 0.1667], ["Sb", "6c", 0, 0, 0.4013], ["O", "18f", 0.0003, 0.3528, 0.5511]], "relaxed_in": "r²SCAN+rVV10", "starting_structure": "a calculated one from the Alexandria database"}, "ground_state": {"method": "r²SCAN+rVV10", "program": "dft", "energy_above_hull_meV_per_atom": 1, "magnetic_order": "none"}, "notes_on_the_results": {"notes": ["The Born charges, as means over directions and each element's atoms, are 3.17 for Al, 2.90 for Sb and −2.03 for O. A line's dipole needn't follow from the mean Born charges, since their principal values run from −3.22 to −1.26 for O.", "The remaining notes are on the crystal's structure and ground state.", "Learned potentials relaxed some other structures of this formula and put them higher, and DFT didn't calculate them, so one may still be lower."]}, "run_times": {"this_property": ["r²SCAN+rVV10 finite-difference Γ-point phonons with their ground state (10 atoms, 81 k-points): 21 s on 16 vCPUs (AMD EPYC).", "r²SCAN DFPT permittivity and Born charges with their ground state (10 atoms, 81 k-points, further k-points of its own for the field's response): 12 s on 16 vCPUs (AMD EPYC).", "Together these used 8.8 vCPU-minutes."]}}